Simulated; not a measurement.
{"formula": "SrMgAl4", "space_group": "P6/mmm", "property": "plasma frequency and Fermi velocity", "method": {"name": "r²SCAN", "program": "The DFT code and BoltzTraP2 26.3.1", "known_error": "In our tests on 28 metals, its plasma frequencies missed the measured ones by 13% in the median and were mostly too high, most of all in the magnets Fe and FeSn, at 1.7 and 2.6 times the measured."}, "notes": ["BoltzTraP2 interpolated the bands from 308 irreducible k-points. The sums over the Fermi surface are at 300 K, without spin–orbit coupling. The plasma frequency is Drude's, unscreened. All electrons are taken to have one mean free path λ, which isn't calculated. Correlations that make electrons heavier are left out."], "structure": {"cell": {"a": 4.62, "c": 7.286}, "sites": [["Sr", "1a", 0, 0, 0], ["Mg", "1b", 0, 0, 0.5], ["Al", "4h", "1/3", "2/3", 0.303]], "relaxed_in": "r²SCAN", "starting_structure": "a calculated one from the Alexandria database"}, "values": {"plasma_frequency_eV": 6.39, "rms_fermi_velocity_1e5_m_per_s": 8.6, "resistivity_times_mean_free_path_1e-16_ohm_m2": 11.2, "lowest_plasma_frequency_eV": 4.39, "highest_plasma_frequency_eV": 7.19, "resistivity_times_mean_free_path_along_best_axis_1e-16_ohm_m2": 9.29, "resistivity_times_mean_free_path_along_worst_axis_1e-16_ohm_m2": 19.2}, "ground_state": {"method": "r²SCAN", "program": "dft", "energy_above_hull_meV_per_atom": 60, "magnetic_order": "none"}, "notes_on_the_results": {"notes": ["The plasma frequency is 7.19 eV in the ab plane and 4.39 along c, with a root mean square of 6.39. On their own k-mesh, these sums have 0.47 states per eV and atom at the Fermi level.", "The resistivity times λ is 9.29 × 10⁻¹⁶ Ω m² in the ab plane and 19.2 along c, with a harmonic mean of 11.2."]}, "run_times": {"this_property": ["r²SCAN single point with band energies, 2 runs (6 atoms, 486 k-points): 9 s (bands at 56 k-points) and 9 s (bands at 120 k-points) on 4 vCPUs (AMD EPYC).", "r²SCAN single point with band energies, 3 runs (6 atoms, 486 k-points): from 5 s (bands at 308 k-points) to 6 s (bands at 320 k-points) on 16 vCPUs (AMD EPYC), summing to 16 s.", "BoltzTraP2, band interpolation and Boltzmann transport, 3 runs (6 atoms, 6 bands): from 13 s (308 irreducible k-points) to 15 s (120 irreducible k-points) on 4 vCPUs (AMD EPYC), summing to 42 s.", "Together these used 8.3 vCPU-minutes."]}}